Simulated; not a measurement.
{"formula": "AgCuCdSiS4", "space_group": "I-4", "property": "point defect", "of": {"defect": "S vacancy"}, "method": {"name": "r²SCAN supercell at one k-point, searched from several starting structures in PBEsol, corrected for its size, and set against HSE06's band edges", "program": "VASP 6.6.1, with our DFT code for the band edges and the permittivity, and pydefect 0.10.1 for the correction", "known_error": "Seven anion vacancies' levels were 0.6 eV from measured ones on average; formation energies were 0.5 eV off for Schottky and Frenkel pairs, nearly all in halides, and a like calculation of neutral oxygen vacancies was 0.8 eV off."}, "notes": ["Charges from +2 to −2 were calculated, in a supercell of 48 atoms whose images lie 10.3 Å apart. There, at one mean-value k-point, away from Γ, VASP relaxed 13 defect structures with PBEsol, and then, with r²SCAN, the best at each charge that the defect held. A relaxation stops, often at its first step in the second functional, once it is predicted to gain under 4 meV more in the first or 8 meV in the second, and that gain is counted. One that runs out of steps may have up to 50 meV left. The size correction (after Kumagai and Oba) uses a static permittivity of 8.5 to 9.9 by axis.", "The remaining notes are on the crystal's structure and ground state.", "r²SCAN puts Cu's and Ag's filled d levels too high, so such a compound's gap is typically 0.6 to 1.1 eV too narrow, and can close."], "caution": "Some of these results are doubtful; see the notes after them.", "values": {"host_band_gap_eV": 2.12, "stable_charges": [2, 0, -1], "transition_levels": [{"charges": "+2/0", "above_valence_band_eV": 0.39, "below_conduction_band_eV": 1.72}, {"charges": "0/-1", "above_valence_band_eV": 1.93, "below_conduction_band_eV": 0.18}], "formation_energy_with_fermi_level_at_valence_band_top_eV": {"+2": 1.02, "+1": 1.76, "0": 1.81, "-1": 3.74, "-2": 5.97}, "formation_energy_with_fermi_level_in_mid_gap_eV": 1.81, "growth_for_these_energies": {"favours_the_defect": "most", "chemical_potentials_from_elements_at_0_K_eV": {"S": -0.67}, "in_equilibrium_with": ["the phases into which the crystal would decompose, in its place", "elemental Ag", "solid Ag₂CdSiS₄ (structure by analogy)", "solid SiS₂ from the Materials Project", "solid Cd₂SiS₄ from Alexandria"]}, "opposite_growth": {"chemical_potentials_from_elements_at_0_K_eV": {"S": -0.45}, "in_equilibrium_with": ["the phases into which the crystal would decompose, in its place", "solid Cu₂CdSiS₄ from the Materials Project", "solid Cd₂SiS₄ from Alexandria", "solid Cd₄SiS₆ from the Materials Project", "solid Cu₃SiS₄ from Alexandria"], "adds_to_formation_energy_eV": 0.21}, "unpaired_electrons": {"+2": 0, "0": 0, "-1": 1}, "capture_of_a_carrier": {"charge_before": 2, "captures": "electron", "zero_phonon_line_eV": 1.38, "relaxation_energy_eV": 1.12, "mean_phonon_energy_meV": 19, "huang_rhys_factor": 58.8, "classical_barrier_to_nonradiative_capture_eV": 0.02, "emission_peak_if_radiative_eV": null, "emission_width_at_300_K_eV": null}}, "structure": {"cell": {"a": 5.555, "c": 10.663}, "sites": [["Ag", "2a", 0, 0, 0], ["Cu", "2b", 0, 0, 0.5], ["Cd", "2c", 0, 0.5, 0.25], ["Si", "2d", 0, 0.5, 0.75], ["S", "8g", 0.1992, 0.2644, 0.6291]], "relaxed_in": "r²SCAN", "starting_structure": "a calculated one from the Open Quantum Materials Database"}, "ground_state": {"method": "r²SCAN", "program": "our DFT code", "energy_above_hull_meV_per_atom": 11, "magnetic_order": "none"}, "notes_on_the_results": {"notes": ["Aligned by the mean electrostatic potential, HSE06's valence-band top lies 0.68 eV below r²SCAN's, and its conduction-band bottom 0.17 eV above r²SCAN's, whose gap is 1.27 eV with the supercell's settings. Unless it is said below, a deep level stays put while those edges move, so its depth changes by that edge's shift.", "The level (+2/0) takes more than one electron at once (negative U), and there the charge +1 lies 0.34 eV higher.", "At a charge of +2, its nearest Si (at first 2.14 Å away) moves about 0.6 Å outwards, its nearest Cu (at first 2.30 Å away) moves about 0.65 Å outwards, its nearest Ag (at first 2.53 Å away) moves about 0.55 Å outwards, and its nearest Cd (at first 2.57 Å away) moves about 0.65 Å outwards. At a charge of 0, one Ag atom nearby moves 1.2 Å towards the site, and then has 1 Si at 2.56 Å, 3 S at 2.79 to 2.98 Å and 1 Cd at 2.80 Å. At a charge of −1, with one unpaired electron and 57% of the atoms' spin on one Cd, one Si, one Ag and one Cu, one Ag atom nearby moves 1.3 Å towards the site, and then has 1 Si at 2.54 Å, 1 Cd at 2.72 Å, 1 Cu at 2.77 Å and 3 S at 2.96 to 3.05 Å.", "At a charge of −2 it or the atoms near it can rearrange, but the best such structure that was found misses being stable by 0.11 eV where it comes nearest: one Cu atom nearby moves 1.6 Å towards the site, and then has 1 Si at 2.27 Å, 1 S at 2.38 Å, 1 Cd at 2.56 Å and 1 Ag at 2.62 Å.", "These energies put the crystal 11 meV per atom above its competing phases of other formulas, which is within the functional's error, so it is taken as level with them, which narrows the chemical potentials' range or fixes them.", "At a charge of +2 the defect can capture an electron from the conduction-band bottom, which frees 1.38 eV. The atoms then move, by 4.9 amu^½ Å in mass-weighted distance, and give 1.12 eV to phonons, so the emission peaks at 0.26 eV. Of that relaxation, 0.07 eV is the correction for the cell's size, mostly for the ions' polarisation beyond it. The motion and its forces are only those within the cell. By the forces that set off that motion, the phonons' mean energy is 19 meV, and so the Huang–Rhys factor is 59. That makes the band 0.34 eV wide at half its height in the cold, and 0.58 eV at 300 K. The two states' parabolas cross 0.02 eV up, which is the classical barrier to capture without light. Any error in HSE06's gap passes into these energies. This capture is at the level (+2/+1), 0.73 eV above the valence-band top and 1.38 eV below the conduction-band bottom. That isn't among the levels above, since the state at a charge of +1 misses being stable by 0.34 eV where it comes nearest. In that state, with one unpaired electron and 35% of the atoms' spin on one Si, its nearest Si (at first 2.14 Å away) moves by under 0.05 Å on average, its nearest Cu (at first 2.30 Å away) moves about 0.6 Å outwards, its nearest Ag (at first 2.53 Å away) moves about 0.5 Å outwards, and its nearest Cd (at first 2.57 Å away) moves about 0.6 Å outwards. Stiff modes rule the phonons' mean energy, so the Huang–Rhys factor is a lower bound. By these energies so much of what the capture frees goes to phonons that it would hardly give light, so its peak and width are only for information. In our tests in GaN, this method's emission peaks were 0.15 to 0.9 eV too low.", "The level (+2/0) lies inside r²SCAN's own valence band, and would leave the gap if it moved with that edge to HSE06's. Only the nearest neighbours are listed, so longer bonds may be left out."]}, "run_times": {"this_property": ["Our DFT code, r²SCAN single point (8 atoms, 4×4×4 k-mesh): 8 s on 4 vCPUs (AMD EPYC).", "Our DFT code, HSE06 single point with band energies (8 atoms, 5×5×5 k-mesh, bands at 1 k-point): 57 s on 16 vCPUs (AMD EPYC).", "Our DFT code, r²SCAN single point with band energies (8 atoms, 128 k-points, bands at 4 k-points): 10 s on 4 vCPUs (AMD EPYC).", "Our DFT code, r²SCAN DFPT Γ-point phonons, permittivity and Born charges with their ground state (8 atoms, 128 k-points, further k-points of its own for the field's response): 43 s on 16 vCPUs (AMD EPYC).", "pydefect, finite-size charge corrections, 16 runs: 2 to 3 s each on 4 vCPUs (AMD EPYC), summing to 40 s.", "Its runs, timed or not, include those on the perfect crystal, and any on an element, but not those behind its hull of competing phases."]}}